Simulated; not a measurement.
{"formula": "Al2S3", "space_group": "I4_1/amd", "property": "point defect", "of": {"defect": "Ti on Al's site", "site": ["Al", "16h", 0, 0.0204, 0.6683]}, "method": {"name": "HSE06 supercell at one k-point, with the atoms held where r²SCAN left them after a search in PBEsol, and corrected for its size", "program": "VASP 6.6.1, with our DFT code for the band gap and the permittivities, and pydefect 0.10.1 for the correction"}, "notes": ["VASP then ran HSE06 on four of the defect's structures and on the perfect cell, with the atoms held. Those are the states that were stable in r²SCAN or might become so, with any other spin that lay lowest in PBEsol but that neither of the two could hold, and the hybrid hasn't tested any other charge. The valence-band top is the perfect cell's highest level, moved by r²SCAN's step from its k-point to the true top, and the gap of 2.6 eV is HSE06's by our DFT code.", "Where Ti has a partly filled d or f shell, its levels are less sure, since its structures and spins come from semilocal functionals, and a hybrid too can misplace such a shell.", "Each charge's spin was chosen at a k-point that splits degenerate levels, and in PBEsol unless another came close there, so a higher one may be the true one. Only the nearest neighbours are listed, so longer bonds may be left out.", "The remaining notes are on the crystal's structure and ground state.", "The gap in r²SCAN is typically 20 to 30% too narrow, by our tests."], "caution": "Some of these results are doubtful; see the notes after them.", "structure": {"origin_choice": 2, "cell": {"a": 7.049, "c": 29.966}, "sites": [["Al", "8c", 0, 0, 0], ["Al", "8e", 0, 0.25, 0.2047], ["Al", "16h", 0, 0.0204, 0.6683], ["S", "16h", 0, 0.0072, 0.7496], ["S", "16h", 0, 0.013, 0.078], ["S", "16h", 0, 0.0192, 0.4131]], "relaxed_in": "r²SCAN", "starting_structure": "a calculated one from the Materials Project"}, "values": {"host_band_gap_eV": 2.59, "stable_charges": [1, 0, -1], "transition_levels": [{"charges": "+1/0", "above_valence_band_eV": 0.89, "below_conduction_band_eV": 1.69}, {"charges": "0/-1", "above_valence_band_eV": 2.44, "below_conduction_band_eV": 0.15}]}, "ground_state": {"method": "r²SCAN", "program": "our DFT code", "energy_above_hull_meV_per_atom": 0, "magnetic_order": "none"}, "notes_on_the_results": {"notes": ["Charges from +1 to −3 were calculated, in a supercell of 80 atoms whose images lie 10.0 Å apart. There, at one mean-value k-point, away from Γ, VASP relaxed 22 defect structures with PBEsol, and then, with r²SCAN, the best at each charge that the defect held. A relaxation stops, often at its first step in the second functional, once it is predicted to gain under 4 meV more in the first or 8 meV in the second, and that gain is counted. One that runs out of steps may have up to 50 meV left. The size correction (after Kumagai and Oba) uses a static permittivity of 10.2 to 10.7 by axis. Of three sites it is on the one that is lowest at a charge of +1, by 0.10 and 0.65 eV in PBEsol. Its other charges were started only there, and on another site its levels may differ.", "As the Fermi level rises through the gap, the defect's charge goes from +1 to 0, then −1. (+1/0) lies 0.89 eV above the valence-band top and 1.69 eV below the conduction-band bottom. (0/−1) lies 2.44 eV above the valence-band top and 0.15 eV below the conduction-band bottom.", "Counting from the valence-band top, the study from r²SCAN's energies, in the same gap, has (+1/0) at 1.28 eV; (0/−1) at 2.51 eV.", "At a charge of +1, it has 6 S at 2.30 to 2.62 Å, where Al had 6 S at 2.33 to 2.51 Å. At a charge of 0, with one unpaired electron and 92% of the atoms' spin on one Ti, it has 6 S at 2.41 to 2.59 Å, where Al had 6 S at 2.33 to 2.51 Å. At a charge of −1, with two unpaired electrons and 90% of the atoms' spin on one Ti, it has 6 S at 2.47 to 2.57 Å, where Al had 6 S at 2.33 to 2.51 Å.", "In HSE06 some of the charge is in a band at a charge of −3, so that state is left out.", "HSE06 often makes so wide a gap too narrow, by a few tenths of an eV or, in the widest, by over 2 eV, so levels may lie further from one edge or both than is given, and one just inside the true gap may be missed."], "on_the_method": {"known_error": "Twenty donors' levels were 0.13 eV from measured ones on average, but the eight deeper than 0.1 eV were 0.3 off and the worst 1.2."}}, "run_times": {"this_property": ["Our DFT code, r²SCAN single point (40 atoms, 25 k-points): 17 s on 4 vCPUs (AMD EPYC).", "Our DFT code, HSE06 single point with band energies (40 atoms, 25 k-points, bands at 1 k-point): 2.5 min on 32 vCPUs (AMD EPYC).", "Our DFT code, r²SCAN single point with band energies (40 atoms, 25 k-points, bands at 4 k-points): 9 s on 16 vCPUs (AMD EPYC).", "Our DFT code, r²SCAN DFPT Γ-point phonons, permittivity and Born charges with their ground state (40 atoms, 25 k-points, further k-points of its own for the field's response): 2.0 min on 16 vCPUs (AMD EPYC).", "pydefect, finite-size charge corrections, 26 runs: 2 to 3 s each on 4 vCPUs, summing to 57 s.", "Its runs, timed or not, include those on the perfect crystal, and the semilocal search for the defect's structures."]}}